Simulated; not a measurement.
{"material": "amorphous La₀.₇Ta₀.₃O₁.₈ on GaN", "family": "amorphous insulators on GaN and silicon carbide", "design": {"channel": "GaN", "host": "La", "guest": "Ta", "share": 0.3, "nitrogen": 0}, "what": "one cell of amorphous La₀.₇Ta₀.₃O₁.₈", "formula": "La24Ta10O61", "method": "Quenched from the melt with the learned potential PET-MAD, which also gave the vibrations, and relaxed with its cell in r²SCAN (our DFT code). The gap with vibrations is from one snapshot, so its difference from the gap at rest is noisy. A gap is at Γ. It passes over one filled level for every 20 anions, and up to as many empty ones that are spread over fewer than ten atoms. The optical permittivity is from r²SCAN in VASP.", "check_against_measurements": {"summary": "Barriers for holes were compared with 18 photoemission values from three groups, mostly of simple oxides on GaN. A change of insulator within one group's values was 0.63 eV off, against 1.03 eV for predicting no change, but among the metal oxides alone it was hardly better than predicting no change. Barriers for electrons failed the same check (1.6 eV off, no better than no change), and oxynitrides, the interface's own dipole and the other properties are unchecked.", "properties": {"barrier for holes": {"bar": "missed, with an error in a change of 0.63 eV, where 0.5 was allowed and predicting no change gives 1.03", "least_change_taken_as_resolved": "0.65 eV"}}, "failed": {"barrier for electrons": "an error in a change of 1.63 eV, against a bar of 0.50 and 1.60 for predicting no change"}}, "known_limit": "Against 12 measured cases on GaN and SiC, ten of this method's conduction edges were within about 0.8 eV, as often high as low. MgO's was about 3 eV too low, and that of an oxide of Al and Ti 1.5 eV too high. So a change in the barrier for electrons between insulators was no better than predicting none.", "caveats": ["By our own rule, a cell is partly crystallised if its cations' strongest Bragg peak is over half a perfect crystal's. Glassy ones have 0.15 to 0.4 of it, and some lie between.", "The hybrid's gaps of these glasses can miss those of real films by about 2 eV either way. Silica's is 9.9 eV against a measured 8.9 (Afanas'ev and Stesmans, 2000), and MgO's barriers on GaN are 2.3 eV for holes and 0.1 for electrons, against a measured 1.2 and 2.8 (Supardan and colleagues, 2019)."], "quench_ps": 14.1, "partly_crystallised": false, "density_g_cm3": 6.549, "optical_permittivity_zz": 3.922, "gap_ev": {"r2scan": 4.307, "hse06": 5.346, "dielectric_dependent_pbe0": 6.143, "dielectric_dependent_pbe0_with_vibrations": 5.741}, "cations": {"La": {"anions_around": 6.875, "median_bond_angstrom": 2.49}, "Ta": {"anions_around": 5.2, "median_bond_angstrom": 1.931}}, "largest_force_left_ev_angstrom": 0.028, "structure_from_learned_potential": {"lattice_angstrom": [[11.563, 0.0, 0.0], [0.0, 11.563, 0.0], [0.0, 0.0, 11.563]], "sites_fractional": [["La", 0.3262, 0.8993, 0.477], ["O", 0.759, 0.1459, 0.4771], ["La", 0.8999, 0.471, 0.0218], ["La", 0.2978, 0.5036, 0.4861], ["O", 0.7668, 0.3461, 0.6817], ["La", 0.599, 0.5623, 0.9855], ["La", 0.4619, 0.6972, 0.6776], ["O", 0.4975, 0.9092, 0.6249], ["O", 0.3573, 0.7014, 0.4985], ["O", 0.9613, 0.7036, 0.0908], ["O", 0.2437, 0.2887, 0.1713], ["O", 0.1024, 0.4377, 0.041], ["O", 0.1118, 0.8625, 0.3048], ["La", 0.5974, 0.485, 0.2876], ["O", 0.9769, 0.9841, 0.4614], ["La", 0.1414, 0.834, 0.0968], ["O", 0.7829, 0.2877, 0.0603], ["La", 0.3785, 0.3743, 0.7627], ["O", 0.6651, 0.761, 0.718], ["O", 0.2663, 0.9692, 0.9875], ["O", 0.753, 0.5712, 0.1413], ["Ta", 0.1238, 0.3325, 0.907], ["O", 0.7725, 0.8755, 0.1886], ["Ta", 0.6353, 0.2393, 0.1259], ["La", 0.7432, 0.6679, 0.4861], ["O", 0.1659, 0.3461, 0.3876], ["O", 0.4666, 0.8872, 0.3311], ["Ta", 0.4863, 0.7644, 0.2276], ["O", 0.2891, 0.3723, 0.9413], ["O", 0.1219, 0.1791, 0.9513], ["O", 0.3442, 0.2977, 0.569], ["Ta", 0.6633, 0.9125, 0.653], ["O", 0.6949, 0.8851, 0.4978], ["O", 0.2807, 0.0501, 0.6089], ["La", 0.8392, 0.1497, 0.6562], ["O", 0.6015, 0.9329, 0.9007], ["O", 0.8354, 0.9302, 0.6853], ["O", 0.9231, 0.7607, 0.5551], ["O", 0.4875, 0.1015, 0.4379], ["La", 0.9192, 0.1289, 0.0686], ["O", 0.1824, 0.098, 0.3695], ["O", 0.7448, 0.7555, 0.9986], ["La", 0.1711, 0.6833, 0.7528], ["O", 0.3241, 0.5473, 0.6872], ["O", 0.9662, 0.2813, 0.5532], ["La", 0.9755, 0.452, 0.6743], ["O", 0.4246, 0.4152, 0.3536], ["O", 0.3629, 0.1577, 0.8226], ["Ta", 0.6919, 0.4804, 0.7196], ["O", 0.4434, 0.6471, 0.9009], ["O", 0.6523, 0.0723, 0.6944], ["O", 0.1052, 0.5604, 0.5564], ["La", 0.0599, 0.695, 0.4155], ["O", 0.9619, 0.3451, 0.8757], ["O", 0.0408, 0.8456, 0.7677], ["O", 0.5574, 0.8432, 0.108], ["O", 0.0383, 0.0617, 0.6699], ["La", 0.2967, 0.5638, 0.0601], ["O", 0.8767, 0.6949, 0.3213], ["La", 0.8584, 0.7318, 0.8148], ["O", 0.5646, 0.3805, 0.0869], ["O", 0.0041, 0.5932, 0.8227], ["O", 0.3125, 0.8339, 0.7669], ["O", 0.8485, 0.9702, 0.9602], ["La", 0.8514, 0.3004, 0.3835], ["Ta", 0.7067, 0.9215, 0.0216], ["O", 0.4834, 0.1645, 0.1494], ["La", 0.3291, 0.163, 0.0207], ["Ta", 0.8238, 0.7193, 0.1695], ["O", 0.1569, 0.3419, 0.7455], ["La", 0.4146, 0.8402, 0.9448], ["O", 0.6962, 0.0761, 0.1053], ["La", 0.6581, 0.0277, 0.3547], ["La", 0.3779, 0.2297, 0.3354], ["O", 0.6606, 0.2627, 0.2809], ["O", 0.9742, 0.3606, 0.2154], ["La", 0.1542, 0.2062, 0.5565], ["O", 0.2092, 0.7015, 0.9598], ["O", 0.5654, 0.4351, 0.8178], ["O", 0.3304, 0.7677, 0.1598], ["O", 0.1754, 0.5447, 0.2514], ["O", 0.4795, 0.6017, 0.1555], ["O", 0.7634, 0.5372, 0.8687], ["Ta", 0.1323, 0.3885, 0.2353], ["O", 0.5922, 0.5458, 0.6053], ["O", 0.0698, 0.0178, 0.1466], ["O", 0.1387, 0.8331, 0.5587], ["La", 0.2003, 0.0042, 0.7904], ["Ta", 0.0517, 0.0201, 0.3152], ["La", 0.4646, 0.1254, 0.6387], ["O", 0.7595, 0.478, 0.4085], ["O", 0.9212, 0.1191, 0.276], ["O", 0.6041, 0.6901, 0.3231], ["O", 0.8168, 0.5798, 0.6595], ["Ta", 0.9945, 0.9006, 0.6107]]}, "structure_after_r2scan": {"lattice_angstrom": [[11.81, -0.211, -0.268], [-0.211, 11.57, -0.142], [-0.268, -0.142, 11.367]], "sites_fractional": [["La", 0.3176, 0.906, 0.4658], ["O", 0.7681, 0.142, 0.4716], ["La", 0.8935, 0.4581, 0.0218], ["La", 0.2908, 0.5128, 0.4764], ["O", 0.7586, 0.3458, 0.6655], ["La", 0.5993, 0.5621, 0.9834], ["La", 0.4655, 0.7076, 0.6739], ["O", 0.5032, 0.9136, 0.6176], ["O", 0.3409, 0.7102, 0.4891], ["O", 0.9651, 0.702, 0.0864], ["O", 0.2338, 0.2852, 0.1726], ["O", 0.097, 0.4313, 0.0436], ["O", 0.1433, 0.8619, 0.3072], ["La", 0.594, 0.4767, 0.2881], ["O", 0.9802, 0.9501, 0.4451], ["La", 0.1485, 0.829, 0.0947], ["O", 0.7801, 0.2766, 0.0549], ["La", 0.3717, 0.3892, 0.7628], ["O", 0.673, 0.7723, 0.7098], ["O", 0.2679, 0.9719, 0.993], ["O", 0.754, 0.5707, 0.1407], ["Ta", 0.1186, 0.3308, 0.9026], ["O", 0.7848, 0.8738, 0.1889], ["Ta", 0.6348, 0.2335, 0.1224], ["La", 0.747, 0.6697, 0.4881], ["O", 0.1612, 0.3434, 0.3889], ["O", 0.472, 0.8891, 0.3351], ["Ta", 0.4861, 0.7559, 0.2402], ["O", 0.2828, 0.3781, 0.9437], ["O", 0.1211, 0.1776, 0.9416], ["O", 0.3433, 0.3021, 0.57], ["Ta", 0.6671, 0.9188, 0.6411], ["O", 0.6923, 0.8861, 0.4845], ["O", 0.2878, 0.0548, 0.6078], ["La", 0.8439, 0.1573, 0.6604], ["O", 0.584, 0.9353, 0.919], ["O", 0.8402, 0.9417, 0.6734], ["O", 0.9268, 0.753, 0.5705], ["O", 0.4866, 0.1139, 0.4436], ["La", 0.9153, 0.1228, 0.0734], ["O", 0.1871, 0.093, 0.3745], ["O", 0.7434, 0.7536, 0.9958], ["La", 0.1714, 0.6881, 0.7438], ["O", 0.3213, 0.5579, 0.6808], ["O", 0.968, 0.2847, 0.5552], ["La", 0.9684, 0.4608, 0.6675], ["O", 0.4192, 0.4184, 0.3509], ["O", 0.3645, 0.1679, 0.8246], ["Ta", 0.6865, 0.4749, 0.7156], ["O", 0.4643, 0.6554, 0.8808], ["O", 0.6603, 0.0766, 0.6959], ["O", 0.1013, 0.566, 0.5516], ["La", 0.059, 0.7089, 0.4194], ["O", 0.9584, 0.3396, 0.8652], ["O", 0.0407, 0.8545, 0.7777], ["O", 0.566, 0.8281, 0.1244], ["O", 0.043, 0.0661, 0.6622], ["La", 0.2922, 0.5565, 0.0735], ["O", 0.8788, 0.698, 0.3214], ["La", 0.8622, 0.7303, 0.817], ["O", 0.5665, 0.372, 0.0818], ["O", 0.0064, 0.599, 0.8181], ["O", 0.3199, 0.8362, 0.7697], ["O", 0.8308, 0.9748, 0.9553], ["La", 0.8519, 0.3027, 0.3831], ["Ta", 0.7024, 0.9174, 0.0286], ["O", 0.4875, 0.1557, 0.1507], ["La", 0.3306, 0.1725, 0.0216], ["Ta", 0.8314, 0.7193, 0.1631], ["O", 0.1523, 0.3499, 0.7412], ["La", 0.4109, 0.8332, 0.9587], ["O", 0.6977, 0.069, 0.1214], ["La", 0.6407, 0.0329, 0.3493], ["La", 0.3668, 0.2327, 0.3478], ["O", 0.6653, 0.2676, 0.2791], ["O", 0.9671, 0.3676, 0.2146], ["La", 0.1537, 0.2127, 0.5607], ["O", 0.2235, 0.6942, 0.9586], ["O", 0.5662, 0.4198, 0.812], ["O", 0.3337, 0.7576, 0.1681], ["O", 0.1799, 0.5395, 0.2575], ["O", 0.48, 0.5946, 0.1495], ["O", 0.7611, 0.5318, 0.8709], ["Ta", 0.1257, 0.3851, 0.2333], ["O", 0.5875, 0.5478, 0.6067], ["O", 0.0449, 0.9887, 0.1449], ["O", 0.1401, 0.8413, 0.5747], ["La", 0.2109, 0.0026, 0.7854], ["Ta", 0.0561, 0.0121, 0.3155], ["La", 0.4708, 0.1286, 0.6496], ["O", 0.7611, 0.4794, 0.4093], ["O", 0.9517, 0.1326, 0.2824], ["O", 0.5846, 0.6756, 0.3472], ["O", 0.8099, 0.5805, 0.6651], ["Ta", 0.9927, 0.9036, 0.6177]]}, "run_times": ["r²SCAN and HSE06 on the channel's crystal in our DFT code (4 atoms): 11 s on 16 vCPUs (Intel Xeon).", "melt, quench and vibrations of the glass with PET-MAD, 6 runs (95 atoms): 2,157 to 3,503 s each on 4 vCPUs (AMD EPYC).", "r²SCAN relaxation of the glass in our DFT code, 6 runs (95 atoms): 153 to 1,189 s each on 16 vCPUs (AMD EPYC, Intel Xeon).", "levels of the glass in our DFT code, once with HSE06 and twice with dielectric-dependent PBE0, 6 runs (95 atoms): 379 to 467 s each on 16 vCPUs (AMD EPYC, Intel Xeon).", "melt and quench of the insulator on the channel with PET-MAD, 10 runs (278 atoms): 1,157 to 1,548 s each on 16 vCPUs (AMD EPYC).", "r²SCAN relaxation of the stack in our DFT code, 10 runs (368 atoms): 582 to 1,525 s each on 16 vCPUs (Intel Xeon)."]}